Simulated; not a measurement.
{"property": "binding energies and charge levels of a defect pair", "host": "wurtzite ZnO", "formula": "ZnO", "space_group": "P6_3mc", "defect": "Mg on a site of Zn next to Mg on a site of Zn", "symbol": "Mg_Zn–Mg_Zn", "method": "The defects' values and the gaps are calculated by DFT, and not measured. The main ones are the hybrid HSE06's, with PBE0's and r²SCAN's beside them where those were obtained. The program is the DFT code, a plane-wave PAW code, at 420 eV, with one mean-value k-point in each supercell. In every functional the cell is held at r²SCAN's lattice, and the host's sites and the distances between them are r²SCAN's. At each charge r²SCAN relaxed many starts in the small cell (sites, bonds made or broken, spins and random moves), and the best of those in the main cell. HSE06 then relaxed the best few at the charges that might be stable, with further starts where a carrier might settle on one atom. PBE0, whose gap is wider, relaxed HSE06's lowest states again. Charged cells have Kumagai and Oba's correction (Phys. Rev. B 89, 195205), by our own code, with the static permittivity. Band edges are the perfect crystal's in the same functional, a hybrid's from a coarse mesh plus r²SCAN's change to a fine one, and they aren't shifted to the measured gap. As a check of the size, r²SCAN's lowest structures were relaxed again in the large cell. There is no spin–orbit coupling, dispersion term or vibrational energy. Each run's spin is collinear and fixed. Open shells with no net spin were tried only on dangling bonds in a covalent crystal, or where some moments had turned over by themselves. Holes on separate anions were mostly tried only with parallel spins, so their net spin is undecided.", "known_error": "Against 60 measured levels of pairs, most of them in Si and none a deep one in an oxide, this method's HSE06 missed by 0.09 eV on average and by at most 0.42, so close levels or spins may be in the wrong order, and 14 of the 60 came out metastable or at or beyond a band's edge. Against 18 measured binding energies HSE06 missed by 0.21 eV on average and by at most 0.74, nearly always binding too strongly. Other functionals' values weren't checked against measurements. Levels in wide-gap oxides and nitrides are probably less sure, since they move with the share of exact exchange. The large cell moved about 95% of r²SCAN's levels and bindings by 0.09 eV or less, though it tends to move a layered host's further. Searching 61 defects again, with three times the random moves, found a lower state in HSE06 for 5 of them, by 0.2 to 0.5 eV, and at 7 of 183 stable charges.", "definitions": "The two parts are nearest neighbours of their kinds of site, and an interstitial lies beside its partner or on an atom beside it. A binding energy is the separate parts' energy less the pair's, so it's positive where they attract. At a fixed charge the parts share it in the cheapest way that their counted states allow, which may leave a hole (h⁺) or an electron (e⁻) to the crystal. At a given Fermi level each has its own stable charge, and electrons come and go at that level. A neutral defect is the lowest of its neutral state and its charged ones with their carriers given to the crystal, at the band's edge or self-trapped. Each charge has the lowest sites, shape and spin that were found for it, so a level may join states on unlike sites. Levels are thermodynamic. Stable charges, structures and unlabelled values are HSE06's. A level at or just beyond an edge is of a localised state, and may lie inside the real gap, above all where HSE06's is too narrow. Another functional's values are for the same charges, from its own valence band, and may lie outside its own gap. They're left out where no such state was obtained in it, or its lowest isn't counted. A state isn't counted if a carrier has over 30% of its weight spread on the far half of the atoms, so shallow, hydrogen-like levels are missing, and such a donor or acceptor shows as charged across the gap. Nor is one in which the host breaks down at an extreme charge, by joining its anions with more holes than the parts bring or by further atoms leaving their sites, though most that have a milder charge's shape do count, as do most pairs with v_O at +2. Such states weren't searched in full. A state's energy is its cell's less the perfect cell's, with its electrons exchanged at the valence band's top and no reservoir for its atoms. Its nearest atoms are in Å from its middle. An atom's moment is the spin in its share of the cell, which can be a neighbour's dangling bond's. A small v is a vacancy.", "notes_with_values_in_HSE06_unless_they_name_another_method": [], "band_gap_eV": {"HSE06": 2.53, "PBE0": 3.21, "r2SCAN": 1.24}, "binding_energies": {"at_fixed_charge": [{"reaction": "Mg_Zn(0) + Mg_Zn(0) → Mg_Zn–Mg_Zn(0)", "binding_eV": {"HSE06": -0.01, "PBE0": -0.01, "r2SCAN": 0.0, "r2SCAN_in_the_large_cell": -0.01}}], "by_fermi_level_in_HSE06": [{"fermi_level": "the valence band's top", "reaction": "Mg_Zn(0) + Mg_Zn(0) → Mg_Zn–Mg_Zn(0)", "binding_eV": {"HSE06": -0.01}}, {"fermi_level": "mid-gap", "reaction": "Mg_Zn(0) + Mg_Zn(0) → Mg_Zn–Mg_Zn(0)", "binding_eV": {"HSE06": -0.01}}, {"fermi_level": "the conduction band's bottom", "reaction": "Mg_Zn(0) + Mg_Zn(0) → Mg_Zn–Mg_Zn(0)", "binding_eV": {"HSE06": -0.01}}], "between_neutral_defects_in_HSE06": {"binding_eV": {"HSE06": -0.01}, "with_their_carriers_in_the_crystal": []}, "further_apart_in_r2SCAN": {"charge": 0, "about": "Some pairings beyond nearest neighbours, on the nearest pair's kinds of site, each relaxed once at its spin, with no search. A negative energy means that it's bound more strongly.", "pairings": [{"sites_apart_Å": 4.56, "energy_above_the_nearest_pair_eV": {"r2SCAN": 0.0}}]}}, "stable_charges_in_HSE06": [0], "charge_transition_levels": [], "parts_alone": {"Mg_Zn": {"stable_charges_in_HSE06": [0], "charge_transition_levels": []}}, "states": [{"method": "HSE06", "charge": 0, "stable_for_fermi_levels_eV": [0.0, 2.53], "net_spin_μB": 0, "structure": "One Mg lies on a 4-fold site of Zn, with 4 O at 1.96 Å. One Mg lies on a 4-fold site of Zn, with 4 O at 1.96 to 1.97 Å. Those two atoms are 3.21 Å apart.", "energy_eV": {"HSE06": 2785.009}, "of_which_Kumagai_Oba_correction_eV": 0, "nearest_atoms": ["Mg 0.00 -0.94 1.30", "Mg 0.00 0.94 -1.30", "O 1.61 1.86 -1.92", "O -1.61 1.86 -1.92", "O -1.61 -1.87 0.69", "O 1.61 -1.87 0.69", "O 0.00 0.91 0.66", "O 0.00 -0.93 -1.90", "O 0.00 -0.94 3.27"]}], "search": {"charges_tried": [-2, -1, 0, 1], "r2SCAN_relaxations_in_the_small_cell": 127, "r2SCAN_relaxations_in_the_main_cell": 4, "HSE06_relaxations": 5}, "host_crystal": {"lattice": "relaxed in r²SCAN", "primitive_cell_Å": ["3.2351 0.0000 0.0000", "-1.6176 2.8017 0.0000", "0.0000 0.0000 5.2112"], "atoms_Å": ["Zn 0.0000 1.8678 5.2096", "Zn 1.6176 0.9339 2.6040", "O 0.0000 1.8678 1.9767", "O 1.6176 0.9339 4.5823"], "static_permittivity_in_r2SCAN_xx_yy_zz": [8.8, 8.8, 9.7], "supercells": {"small": {"atoms": 72, "nearest_image_Å": 10}, "main": {"atoms": 140, "nearest_image_Å": 12.4, "matrix": [[2, 4, -1], [1, -3, -1], [-4, -3, -1]], "k_point": [0.23, -0.23, 0.25]}, "large": {"atoms": 280, "nearest_image_Å": 16}}}, "run_times": ["search of many r²SCAN relaxations, four at a time, in the small cell, 5 runs (72 atoms): 379 to 1,019 s each on 16 vCPUs (AMD EPYC).", "r²SCAN relaxation, in the main cell, 9 runs: 40 to 127 s each on 8 vCPUs (AMD EPYC).", "HSE06 band edges, in the primitive cell (4 atoms): 8 s on 32 vCPUs (AMD EPYC).", "r²SCAN band edges, in the primitive cell, 2 runs (4 atoms): 5 to 10 s each on 32 vCPUs (AMD EPYC).", "HSE06 relaxation, in the main cell, 6 runs: 5 to 28 s each on one H100.", "r²SCAN relaxation, in the large cell: 57 s on 32 vCPUs (AMD EPYC).", "r²SCAN relaxation, in the large cell: 5 s on one H100.", "PBE0 relaxation, in the main cell, 2 runs: 5 s each on one H100.", "PBE0 band edges, in the primitive cell (4 atoms): 7 s on 32 vCPUs (AMD EPYC)."]}